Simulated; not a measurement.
{"formula": "InSbBr6", "space_group": "C2", "property": "effective masses", "method": {"name": "r²SCAN+rVV10 without spin–orbit coupling or phonons, as the bare bands' conductivity masses, averaged over each edge's carriers at 300 K", "program": "Our DFT code and BoltzTraP2 26.3.1", "known_error": "In our tests against HSE06 with spin–orbit coupling, r²SCAN's mean masses were 8% off for the electrons of 12 semiconductors and 13% off for the holes of nine, which were mostly too light."}, "notes": ["The layers lie in the ab plane.", "A carrier's mass is the harmonic mean over directions.", "The distance to the next band is the least at one k-point, among the states within 0.1 eV of the edge.", "Spin–orbit coupling on its heavy atoms can change the masses markedly.", "Coordinates of k are in the reciprocal axes of the conventional cell.", "The remaining notes are on the crystal's structure and ground state.", "The gap of a halide in r²SCAN+rVV10 is typically 25 to 35% too narrow, by our tests.", "With spin–orbit coupling a gap in r²SCAN+rVV10 is usually too narrow, so it needn't be nearer the real one than the gap without."], "values": {"electron_mass_mₑ": 1.2, "electron_masses_by_direction_mₑ": {"normal to the bc plane": 0.97, "along b": 1.1, "along c": 1.8}, "electron_mass_within_layers_mₑ": 1.1, "electron_density_of_states_mass_mₑ": 1.9, "effective_density_of_conduction_states_at_300_K_per_cm3": 6.6e+19, "conduction_bottom_at": "near k = (0.62, 0, −0.55)", "distance_to_the_next_conduction_band_eV": 0.65, "hole_mass_mₑ": 1.9, "hole_masses_by_direction_mₑ": {"at 11° from [101]": 1.0, "along b": 3.3, "at 12° from [10−1]": 3.4}, "hole_mass_within_layers_mₑ": 2.1, "hole_density_of_states_mass_mₑ": 3.7, "effective_density_of_valence_states_at_300_K_per_cm3": 1.8e+20, "valence_top_at": "near k = (0.25, 0.03, 0.24)", "distance_to_the_next_valence_band_eV": 0.86}, "structure": {"cell": {"a": 6.868, "b": 11.909, "c": 6.716, "beta": 109.62}, "sites": [["In", "2a", 0, 0, 0], ["Sb", "2a", 0, 0.3327, 0], ["Br", "4c", 0.2368, 0.1589, 0.2539], ["Br", "4c", 0.2383, 0.9985, 0.7534], ["Br", "4c", 0.2428, 0.8415, 0.2498]], "relaxed_in": "r²SCAN+rVV10", "starting_structure": "a calculated one from the Open Quantum Materials Database"}, "ground_state": {"method": "r²SCAN+rVV10", "program": "our DFT code", "energy_above_hull_meV_per_atom": 15, "magnetic_order": "none"}, "repeats": [{"of": "a calculation of effective masses", "report": ["Carrier masses, on the structure that our DFT code relaxed, by BoltzTraP2 on VASP's bands in r²SCAN+rVV10 without spin–orbit coupling, whose gap is 2.40 eV. They are averaged over the carriers in all of a band edge's valleys at 300 K, with one relaxation time. Below, k is in the reciprocal axes of the conventional cell.", "Electrons, whose edge lies at a point near k = (0.62, 0, −0.55): 0.97 mₑ normal to the bc plane, 1.15 along b and 1.79 along c, with a harmonic mean of 1.22. Within the layers the mass runs from 1.03 mₑ along a to 1.15 along b, with a harmonic mean of 1.09. Their density-of-states mass, with all bands and valleys, is 1.92 mₑ. At the edge's own wavevector, the next band lies 0.95 eV higher. Among the states within 0.1 eV of the edge, that vertical distance falls to about 0.65 eV.", "Holes, whose edge lies at a point near k = (0.25, 0.03, 0.25): 1.04 mₑ at 11° from [101], 3.31 along b and 3.36 at 12° from [10−1], with a harmonic mean of 1.93. Within the layers the mass runs from 1.54 mₑ along a to 3.31 along b, with a harmonic mean of 2.10. Their density-of-states mass, with all bands and valleys, is 3.69 mₑ. At the edge's own wavevector, the next band lies 1.00 eV lower. Among the states within 0.1 eV of the edge, that vertical distance falls to about 0.85 eV.", "Each run chooses its own uniform k-mesh, which here has 216 points, so part of any difference from another run may be the mesh's."], "run_times": {"this_calculation": ["BoltzTraP2, band interpolation and Boltzmann transport (8 atoms, 2 bands, 549 irreducible k-points): 4 s on 4 vCPUs (Intel Xeon)."]}}], "run_times": {"this_property": ["Our DFT code, r²SCAN+rVV10 single point with band energies, 5 runs (8 atoms, 36 k-points): from 9 s (bands at 68 k-points) to 30 s (bands at 320 k-points) on 16 vCPUs, summing to 82 s.", "Our DFT code, r²SCAN+rVV10 single point with band energies (8 atoms, 36 k-points, bands at 2 k-points): 13 s on 4 vCPUs (Intel Xeon).", "BoltzTraP2, band interpolation and Boltzmann transport (8 atoms, 2 bands, 549 irreducible k-points): 5 s on 4 vCPUs (Intel Xeon).", "Together these used 23 vCPU-minutes."]}}